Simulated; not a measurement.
{"material": "amorphous Nd₀.₉Sc₀.₁O₁.₅ on GaN", "family": "amorphous insulators on GaN and silicon carbide", "design": {"channel": "GaN", "host": "Nd", "guest": "Sc", "share": 0.1, "nitrogen": 0}, "what": "one periodic stack of amorphous Nd₀.₉Sc₀.₁O₁.₅ and GaN(0001), with two interfaces", "formula": "Ga120Nd36Sc4H18N120O69", "method": "Quenched from the melt with the learned potential PET-MAD, and partly relaxed in r²SCAN (our DFT code) with the channel's inner planes held. The barriers use this stack's line-up, HSE06 edges for the channel, and dielectric-dependent PBE0 edges for the vibrating glass. The channel is two mirrored halves, whose backs are capped with hydrogen and face each other across a gap.", "check_against_measurements": {"summary": "Barriers for holes were compared with 18 photoemission values from three groups, mostly of simple oxides on GaN. A change of insulator within one group's values was 0.63 eV off, against 1.03 eV for predicting no change, but among the metal oxides alone it was hardly better than predicting no change. Barriers for electrons failed the same check (1.6 eV off, no better than no change), and oxynitrides, the interface's own dipole and the other properties are unchecked.", "properties": {"barrier for holes": {"bar": "missed, with an error in a change of 0.63 eV, where 0.5 was allowed and predicting no change gives 1.03", "least_change_taken_as_resolved": "0.65 eV"}}, "failed": {"barrier for electrons": "an error in a change of 1.63 eV, against a bar of 0.50 and 1.60 for predicting no change"}}, "known_limit": "Against 12 measured cases on GaN and SiC, ten of this method's conduction edges were within about 0.8 eV, as often high as low. MgO's was about 3 eV too low, and that of an oxide of Al and Ti 1.5 eV too high. So a change in the barrier for electrons between insulators was no better than predicting none. Where our DFT code holds a lanthanide's 4f shell in the core, it uses pslibrary's PAW files with an added f projector. That projector was set by agreement with VASP, so a repeat in VASP isn't wholly independent.", "caveats": ["The learned potential treated Nd as La. DFT has Nd with its 4f shell in the core, so the edges leave out any 4f levels.", "By our own rule, a cell is partly crystallised if its cations' strongest Bragg peak is over half a perfect crystal's. Glassy ones have 0.15 to 0.4 of it, and some lie between.", "The hybrid's gaps of these glasses can miss those of real films by about 2 eV either way. Silica's is 9.9 eV against a measured 8.9 (Afanas'ev and Stesmans, 2000), and MgO's barriers on GaN are 2.3 eV for holes and 0.1 for electrons, against a measured 1.2 and 2.8 (Supardan and colleagues, 2019)."], "quench_ps": 13.8, "partly_crystallised": false, "strongest_bragg_peak_of_the_cations": 0.302, "barriers_ev": {"electrons": 1.534, "holes": 0.462}, "r2scan_gap_at_one_k_point_ev": 2.339, "largest_force_left_ev_angstrom": 0.096, "structure_from_learned_potential": {"lattice_angstrom": [[9.567, 5.524, 0.0], [-9.567, 5.524, 0.0], [0.0, 0.0, 48.502]], "sites_fractional": [["Ga", 0.998, 0.5052, 0.5792], ["Ga", 0.1634, 0.8351, 0.569], ["Ga", 0.0008, 0.0067, 0.5807], ["Ga", 0.1698, 0.3364, 0.5782], ["Ga", 0.3352, 0.6681, 0.5761], ["Ga", 0.3273, 0.1638, 0.5795], ["Ga", 0.4973, 0.49, 0.5788], ["Ga", 0.6654, 0.8349, 0.5784], ["Ga", 0.4976, 0.9992, 0.5789], ["Ga", 0.67, 0.3371, 0.579], ["Ga", 0.8328, 0.6692, 0.5803], ["Ga", 0.8314, 0.165, 0.5769], ["N", 0.165, 0.6672, 0.5646], ["N", 0.3332, 0.0007, 0.5648], ["N", 0.1656, 0.1681, 0.5653], ["N", 0.3352, 0.5006, 0.5648], ["N", 0.5009, 0.8367, 0.5645], ["N", 0.4978, 0.3255, 0.5653], ["N", 0.6643, 0.6649, 0.5666], ["N", 0.8333, 0.999, 0.5651], ["N", 0.6642, 0.1667, 0.5656], ["N", 0.8342, 0.5052, 0.5654], ["N", 0.9969, 0.8374, 0.5655], ["N", 0.9998, 0.3374, 0.5661], ["Ga", 0.1662, 0.6642, 0.5236], ["Ga", 0.3363, 0.003, 0.5239], ["Ga", 0.1664, 0.1666, 0.5252], ["Ga", 0.3339, 0.4993, 0.5247], ["Ga", 0.5011, 0.8345, 0.5246], ["Ga", 0.4999, 0.3324, 0.5252], ["Ga", 0.6659, 0.6661, 0.5257], ["Ga", 0.8334, 0.9996, 0.5249], ["Ga", 0.6664, 0.1671, 0.5251], ["Ga", 0.8332, 0.5007, 0.5252], ["Ga", 0.9962, 0.8338, 0.5242], ["Ga", 0.0003, 0.3339, 0.5252], ["N", 0.0, 0.5, 0.5117], ["N", 0.1667, 0.8333, 0.5117], ["N", 0.0, 0.0, 0.5117], ["N", 0.1667, 0.3333, 0.5117], ["N", 0.3333, 0.6667, 0.5117], ["N", 0.3333, 0.1667, 0.5117], ["N", 0.5, 0.5, 0.5117], ["N", 0.6667, 0.8333, 0.5117], ["N", 0.5, 0.0, 0.5117], ["N", 0.6667, 0.3333, 0.5117], ["N", 0.8333, 0.6667, 0.5117], ["N", 0.8333, 0.1667, 0.5117], ["Ga", 0.0, 0.5, 0.4714], ["Ga", 0.1667, 0.8333, 0.4714], ["Ga", 0.0, 0.0, 0.4714], ["Ga", 0.1667, 0.3333, 0.4714], ["Ga", 0.3333, 0.6667, 0.4714], ["Ga", 0.3333, 0.1667, 0.4714], ["Ga", 0.5, 0.5, 0.4714], ["Ga", 0.6667, 0.8333, 0.4714], ["Ga", 0.5, 0.0, 0.4714], ["Ga", 0.6667, 0.3333, 0.4714], ["Ga", 0.8333, 0.6667, 0.4714], ["Ga", 0.8333, 0.1667, 0.4714], ["N", 0.1667, 0.6667, 0.4582], ["N", 0.3333, 1.0, 0.4582], ["N", 0.1667, 0.1667, 0.4582], ["N", 0.3333, 0.5, 0.4582], ["N", 0.5, 0.8333, 0.4582], ["N", 0.5, 0.3333, 0.4582], ["N", 0.6667, 0.6667, 0.4582], ["N", 0.8333, 1.0, 0.4582], ["N", 0.6667, 0.1667, 0.4582], ["N", 0.8333, 0.5, 0.4582], ["N", 0.0, 0.8333, 0.4582], ["N", 1.0, 0.3333, 0.4582], ["Ga", 0.1667, 0.6667, 0.4178], ["Ga", 0.3333, 1.0, 0.4178], ["Ga", 0.1667, 0.1667, 0.4178], ["Ga", 0.3333, 0.5, 0.4178], ["Ga", 0.5, 0.8333, 0.4178], ["Ga", 0.5, 0.3333, 0.4178], ["Ga", 0.6667, 0.6667, 0.4178], ["Ga", 0.8333, 1.0, 0.4178], ["Ga", 0.6667, 0.1667, 0.4178], ["Ga", 0.8333, 0.5, 0.4178], ["Ga", 0.0, 0.8333, 0.4178], ["Ga", 1.0, 0.3333, 0.4178], ["N", 0.0, 0.5, 0.4046], ["N", 0.1667, 0.8333, 0.4046], ["N", 0.0, 0.0, 0.4046], ["N", 0.1667, 0.3333, 0.4046], ["N", 0.3333, 0.6667, 0.4046], ["N", 0.3333, 0.1667, 0.4046], ["N", 0.5, 0.5, 0.4046], ["N", 0.6667, 0.8333, 0.4046], ["N", 0.5, 0.0, 0.4046], ["N", 0.6667, 0.3333, 0.4046], ["N", 0.8333, 0.6667, 0.4046], ["N", 0.8333, 0.1667, 0.4046], ["Ga", 0.0, 0.5, 0.3643], ["Ga", 0.1667, 0.8333, 0.3643], ["Ga", 0.0, 0.0, 0.3643], ["Ga", 0.1667, 0.3333, 0.3643], ["Ga", 0.3333, 0.6667, 0.3643], ["Ga", 0.3333, 0.1667, 0.3643], ["Ga", 0.5, 0.5, 0.3643], ["Ga", 0.6667, 0.8333, 0.3643], ["Ga", 0.5, 0.0, 0.3643], ["Ga", 0.6667, 0.3333, 0.3643], ["Ga", 0.8333, 0.6667, 0.3643], ["Ga", 0.8333, 0.1667, 0.3643], ["N", 0.1667, 0.6667, 0.3511], ["N", 0.3333, 1.0, 0.3511], ["N", 0.1667, 0.1667, 0.3511], ["N", 0.3333, 0.5, 0.3511], ["N", 0.5, 0.8333, 0.3511], ["N", 0.5, 0.3333, 0.3511], ["N", 0.6667, 0.6667, 0.3511], ["N", 0.8333, 1.0, 0.3511], ["N", 0.6667, 0.1667, 0.3511], ["N", 0.8333, 0.5, 0.3511], ["N", 0.0, 0.8333, 0.3511], ["N", 1.0, 0.3333, 0.3511], ["H", 0.3333, 1.0, 0.3301], ["H", 0.1667, 0.1667, 0.3301], ["H", 0.3333, 0.5, 0.3301], ["H", 0.5, 0.8333, 0.3301], ["H", 0.6667, 0.6667, 0.3301], ["H", 0.6667, 0.1667, 0.3301], ["H", 0.8333, 0.5, 0.3301], ["H", 0.0, 0.8333, 0.3301], ["H", 1.0, 0.3333, 0.3301], ["Ga", 0.9957, 0.4946, 0.9999], ["Ga", 0.1705, 0.8359, 0.9991], ["Ga", 0.0045, 0.9991, 0.0099], ["Ga", 0.1582, 0.3241, 0.9998], ["Ga", 0.3319, 0.6591, 0.9973], ["Ga", 0.3384, 0.166, 0.9982], ["Ga", 0.5018, 0.5007, 0.9998], ["Ga", 0.6681, 0.8307, 0.9981], ["Ga", 0.4992, 0.9972, 0.9956], ["Ga", 0.667, 0.3353, 0.0086], ["Ga", 0.838, 0.6726, 0.0004], ["Ga", 0.8347, 0.169, 0.9993], ["N", 0.166, 0.6644, 0.0114], ["N", 0.338, 0.0007, 0.0122], ["N", 0.1734, 0.1658, 0.0142], ["N", 0.3296, 0.4921, 0.0123], ["N", 0.5007, 0.8321, 0.0111], ["N", 0.4988, 0.3332, 0.0139], ["N", 0.6682, 0.6669, 0.0133], ["N", 0.8349, 0.0001, 0.0128], ["N", 0.6647, 0.1645, 0.0123], ["N", 0.8338, 0.504, 0.0143], ["N", 0.0047, 0.8322, 0.015], ["N", 0.9979, 0.3314, 0.0139], ["Ga", 0.1676, 0.6666, 0.0526], ["Ga", 0.3346, 0.0002, 0.0527], ["Ga", 0.1704, 0.1695, 0.0547], ["Ga", 0.3328, 0.4998, 0.0529], ["Ga", 0.4994, 0.833, 0.0521], ["Ga", 0.4976, 0.3335, 0.0545], ["Ga", 0.6666, 0.6669, 0.0534], ["Ga", 0.8307, 0.9995, 0.0542], ["Ga", 0.6655, 0.1634, 0.0539], ["Ga", 0.8356, 0.5025, 0.0548], ["Ga", 0.001, 0.8309, 0.0552], ["Ga", 0.0001, 0.3333, 0.0537], ["N", 0.0, 0.5, 0.0667], ["N", 0.1667, 0.8333, 0.0667], ["N", 0.0, 0.0, 0.0667], ["N", 0.1667, 0.3333, 0.0667], ["N", 0.3333, 0.6667, 0.0667], ["N", 0.3333, 0.1667, 0.0667], ["N", 0.5, 0.5, 0.0667], ["N", 0.6667, 0.8333, 0.0667], ["N", 0.5, 0.0, 0.0667], ["N", 0.6667, 0.3333, 0.0667], ["N", 0.8333, 0.6667, 0.0667], ["N", 0.8333, 0.1667, 0.0667], ["Ga", 0.0, 0.5, 0.1071], ["Ga", 0.1667, 0.8333, 0.1071], ["Ga", 0.0, 0.0, 0.1071], ["Ga", 0.1667, 0.3333, 0.1071], ["Ga", 0.3333, 0.6667, 0.1071], ["Ga", 0.3333, 0.1667, 0.1071], ["Ga", 0.5, 0.5, 0.1071], ["Ga", 0.6667, 0.8333, 0.1071], ["Ga", 0.5, 0.0, 0.1071], ["Ga", 0.6667, 0.3333, 0.1071], ["Ga", 0.8333, 0.6667, 0.1071], ["Ga", 0.8333, 0.1667, 0.1071], ["N", 0.1667, 0.6667, 0.1203], ["N", 0.3333, 1.0, 0.1203], ["N", 0.1667, 0.1667, 0.1203], ["N", 0.3333, 0.5, 0.1203], ["N", 0.5, 0.8333, 0.1203], ["N", 0.5, 0.3333, 0.1203], ["N", 0.6667, 0.6667, 0.1203], ["N", 0.8333, 1.0, 0.1203], ["N", 0.6667, 0.1667, 0.1203], ["N", 0.8333, 0.5, 0.1203], ["N", 0.0, 0.8333, 0.1203], ["N", 1.0, 0.3333, 0.1203], ["Ga", 0.1667, 0.6667, 0.1606], ["Ga", 0.3333, 1.0, 0.1606], ["Ga", 0.1667, 0.1667, 0.1606], ["Ga", 0.3333, 0.5, 0.1606], ["Ga", 0.5, 0.8333, 0.1606], ["Ga", 0.5, 0.3333, 0.1606], ["Ga", 0.6667, 0.6667, 0.1606], ["Ga", 0.8333, 1.0, 0.1606], ["Ga", 0.6667, 0.1667, 0.1606], ["Ga", 0.8333, 0.5, 0.1606], ["Ga", 0.0, 0.8333, 0.1606], ["Ga", 1.0, 0.3333, 0.1606], ["N", 0.0, 0.5, 0.1738], ["N", 0.1667, 0.8333, 0.1738], ["N", 0.0, 0.0, 0.1738], ["N", 0.1667, 0.3333, 0.1738], ["N", 0.3333, 0.6667, 0.1738], ["N", 0.3333, 0.1667, 0.1738], ["N", 0.5, 0.5, 0.1738], ["N", 0.6667, 0.8333, 0.1738], ["N", 0.5, 0.0, 0.1738], ["N", 0.6667, 0.3333, 0.1738], ["N", 0.8333, 0.6667, 0.1738], ["N", 0.8333, 0.1667, 0.1738], ["Ga", 0.0, 0.5, 0.2142], ["Ga", 0.1667, 0.8333, 0.2142], ["Ga", 0.0, 0.0, 0.2142], ["Ga", 0.1667, 0.3333, 0.2142], ["Ga", 0.3333, 0.6667, 0.2142], ["Ga", 0.3333, 0.1667, 0.2142], ["Ga", 0.5, 0.5, 0.2142], ["Ga", 0.6667, 0.8333, 0.2142], ["Ga", 0.5, 0.0, 0.2142], ["Ga", 0.6667, 0.3333, 0.2142], ["Ga", 0.8333, 0.6667, 0.2142], ["Ga", 0.8333, 0.1667, 0.2142], ["N", 0.1667, 0.6667, 0.2274], ["N", 0.3333, 1.0, 0.2274], ["N", 0.1667, 0.1667, 0.2274], ["N", 0.3333, 0.5, 0.2274], ["N", 0.5, 0.8333, 0.2274], ["N", 0.5, 0.3333, 0.2274], ["N", 0.6667, 0.6667, 0.2274], ["N", 0.8333, 1.0, 0.2274], ["N", 0.6667, 0.1667, 0.2274], ["N", 0.8333, 0.5, 0.2274], ["N", 0.0, 0.8333, 0.2274], ["N", 1.0, 0.3333, 0.2274], ["H", 0.3333, 1.0, 0.2484], ["H", 0.1667, 0.1667, 0.2484], ["H", 0.3333, 0.5, 0.2484], ["H", 0.5, 0.8333, 0.2484], ["H", 0.6667, 0.6667, 0.2484], ["H", 0.6667, 0.1667, 0.2484], ["H", 0.8333, 0.5, 0.2484], ["H", 0.0, 0.8333, 0.2484], ["H", 1.0, 0.3333, 0.2484], ["O", 0.6897, 0.8279, 0.9604], ["O", 0.7058, 0.9764, 0.838], ["Sc", 0.1891, 0.146, 0.8771], ["Nd", 0.625, 0.0939, 0.7771], ["Nd", 0.841, 0.8588, 0.649], ["Nd", 0.4965, 0.2118, 0.6433], ["O", 0.003, 0.0263, 0.8564], ["O", 0.672, 0.628, 0.6682], ["Nd", 0.4916, 0.8019, 0.9324], ["Nd", 0.9941, 0.4582, 0.8134], ["Nd", 0.1706, 0.1808, 0.6506], ["O", 0.2693, 0.0096, 0.7428], ["O", 0.1629, 0.8539, 0.9618], ["O", 0.6502, 0.7058, 0.9079], ["O", 0.8317, 0.1645, 0.6154], ["O", 0.1587, 0.5332, 0.7758], ["O", 0.5191, 0.4989, 0.962], ["O", 0.1622, 0.3373, 0.6163], ["O", 0.8955, 0.0768, 0.7334], ["Nd", 0.5253, 0.5098, 0.7064], ["Nd", 0.3696, 0.4556, 0.8457], ["O", 0.4788, 0.0683, 0.8153], ["O", 0.6568, 0.8443, 0.6168], ["Nd", 0.1611, 0.7652, 0.7696], ["Nd", 0.7088, 0.6197, 0.8048], ["Nd", 0.8219, 0.5272, 0.6497], ["O", 0.2997, 0.127, 0.6169], ["O", 0.3608, 0.1879, 0.9607], ["O", 0.4132, 0.6805, 0.8655], ["O", 0.1892, 0.7038, 0.8346], ["O", 0.3388, 0.6382, 0.9601], ["O", 0.1155, 0.2604, 0.964], ["Nd", 0.4518, 0.8229, 0.8276], ["Nd", 0.0932, 0.8491, 0.8472], ["Nd", 0.0179, 0.6507, 0.936], ["O", 0.3821, 0.2746, 0.6788], ["O", 0.5672, 0.7376, 0.7245], ["O", 0.6906, 0.9405, 0.6708], ["Nd", 0.8006, 0.4827, 0.7445], ["Nd", 0.7517, 0.2876, 0.9354], ["O", 0.1399, 0.0988, 0.9178], ["O", 0.8688, 0.7107, 0.9633], ["O", 0.5837, 0.4544, 0.8435], ["O", 0.3068, 0.2167, 0.8364], ["O", 0.7973, 0.8521, 0.7856], ["Nd", 0.2481, 0.7861, 0.6399], ["Sc", 0.6901, 0.6349, 0.9421], ["O", 0.2489, 0.7324, 0.7246], ["O", 0.6421, 0.2143, 0.8925], ["Nd", 0.3099, 0.0037, 0.9286], ["O", 0.942, 0.4645, 0.9638], ["O", 0.0328, 0.9785, 0.678], ["O", 0.9386, 0.3819, 0.7239], ["Sc", 0.6618, 0.0292, 0.6365], ["Nd", 0.309, 0.1355, 0.7894], ["O", 0.1342, 0.1916, 0.7854], ["Nd", 0.4822, 0.6285, 0.6385], ["O", 0.0002, 0.016, 0.6183], ["O", 0.96, 0.7312, 0.7354], ["O", 0.0543, 0.6682, 0.6712], ["Nd", 0.4758, 0.8577, 0.7024], ["Nd", 0.308, 0.3444, 0.9374], ["Sc", 0.9965, 0.3387, 0.6297], ["O", 0.0932, 0.3882, 0.8501], ["Nd", 0.9295, 0.0511, 0.8108], ["O", 0.8148, 0.0435, 0.9041], ["O", 0.6503, 0.5771, 0.7524], ["O", 0.3345, 0.6802, 0.6135], ["Nd", 0.4004, 0.6264, 0.7635], ["Nd", 0.0628, 0.293, 0.754], ["O", 0.3502, 0.9619, 0.6768], ["O", 0.8969, 0.5764, 0.7891], ["O", 0.3411, 0.6786, 0.6693], ["O", 0.8179, 0.1521, 0.9619], ["Nd", 0.4684, 0.172, 0.717], ["O", 0.4795, 0.4561, 0.616], ["O", 0.4971, 0.9965, 0.9572], ["O", 0.3165, 0.3471, 0.8892], ["O", 0.6897, 0.3594, 0.6168], ["O", 0.4844, 0.9977, 0.6176], ["O", 0.8015, 0.3683, 0.8448], ["O", 0.286, 0.0325, 0.8771], ["Nd", 0.9252, 0.0413, 0.9428], ["O", 0.0066, 0.5177, 0.618], ["O", 0.6057, 0.0718, 0.7263], ["O", 0.4242, 0.8376, 0.7784], ["O", 0.9457, 0.4061, 0.9039], ["Nd", 0.1773, 0.6008, 0.8796], ["O", 0.8757, 0.2255, 0.7897], ["Nd", 0.1317, 0.8689, 0.7033], ["Nd", 0.7561, 0.8576, 0.8721], ["Nd", 0.7784, 0.5215, 0.8757], ["O", 0.4815, 0.6238, 0.808], ["O", 0.0273, 0.3085, 0.6685], ["Nd", 0.8073, 0.8351, 0.74], ["O", 0.8547, 0.6896, 0.6182], ["O", 0.8382, 0.7286, 0.8452], ["O", 0.2818, 0.4521, 0.7262], ["O", 0.6579, 0.4014, 0.7055], ["O", 0.2789, 0.7771, 0.9139], ["O", 0.5596, 0.2484, 0.7626], ["O", 0.7556, 0.5086, 0.9236], ["Nd", 0.8636, 0.2312, 0.8719], ["Nd", 0.5092, 0.2054, 0.8531], ["O", 0.6737, 0.18, 0.6629], ["Nd", 0.817, 0.1676, 0.6982], ["Nd", 0.1454, 0.5279, 0.6984], ["O", 0.0126, 0.6848, 0.8843], ["O", 0.1395, 0.9162, 0.8006]]}, "structure_after_r2scan": {"lattice_angstrom": [[9.567, 5.524, 0.0], [-9.567, 5.524, 0.0], [0.0, 0.0, 48.502]], "sites_fractional": [["Ga", 0.9968, 0.5029, 0.5802], ["Ga", 0.1643, 0.8359, 0.5705], ["Ga", 0.0015, 0.0075, 0.5815], ["Ga", 0.1694, 0.3362, 0.5791], ["Ga", 0.3359, 0.6677, 0.5775], ["Ga", 0.3299, 0.1669, 0.5809], ["Ga", 0.4959, 0.4932, 0.5794], ["Ga", 0.6676, 0.8361, 0.5792], ["Ga", 0.4988, 0.9996, 0.5803], ["Ga", 0.6669, 0.3376, 0.5809], ["Ga", 0.8329, 0.6699, 0.581], ["Ga", 0.8329, 0.1667, 0.5771], ["N", 0.1649, 0.6672, 0.5655], ["N", 0.3344, 0.0019, 0.5657], ["N", 0.167, 0.1685, 0.5658], ["N", 0.3329, 0.5006, 0.5648], ["N", 0.5018, 0.8373, 0.5652], ["N", 0.4981, 0.3286, 0.5658], ["N", 0.6654, 0.6664, 0.5667], ["N", 0.8345, 0.0004, 0.5653], ["N", 0.6643, 0.1683, 0.5663], ["N", 0.8329, 0.5043, 0.5663], ["N", 0.9975, 0.8376, 0.5659], ["N", 0.0005, 0.3379, 0.5659], ["Ga", 0.1662, 0.6643, 0.5244], ["Ga", 0.3365, 0.0032, 0.5247], ["Ga", 0.1668, 0.1668, 0.5258], ["Ga", 0.3334, 0.4992, 0.5251], ["Ga", 0.5012, 0.8346, 0.5252], ["Ga", 0.5, 0.3327, 0.5258], ["Ga", 0.6661, 0.6663, 0.526], ["Ga", 0.8336, 0.9997, 0.5253], ["Ga", 0.6661, 0.1674, 0.5258], ["Ga", 0.8328, 0.5003, 0.5259], ["Ga", 0.9965, 0.8339, 0.5248], ["Ga", 0.0006, 0.3341, 0.5255], ["N", 0.0, 0.5, 0.5117], ["N", 0.1667, 0.8333, 0.5117], ["N", 0.0, 0.0, 0.5117], ["N", 0.1667, 0.3333, 0.5117], ["N", 0.3333, 0.6667, 0.5117], ["N", 0.3333, 0.1667, 0.5117], ["N", 0.5, 0.5, 0.5117], ["N", 0.6667, 0.8333, 0.5117], ["N", 0.5, 0.0, 0.5117], ["N", 0.6667, 0.3333, 0.5117], ["N", 0.8333, 0.6667, 0.5117], ["N", 0.8333, 0.1667, 0.5117], ["Ga", 0.0, 0.5, 0.4714], ["Ga", 0.1667, 0.8333, 0.4714], ["Ga", 0.0, 0.0, 0.4714], ["Ga", 0.1667, 0.3333, 0.4714], ["Ga", 0.3333, 0.6667, 0.4714], ["Ga", 0.3333, 0.1667, 0.4714], ["Ga", 0.5, 0.5, 0.4714], ["Ga", 0.6667, 0.8333, 0.4714], ["Ga", 0.5, 0.0, 0.4714], ["Ga", 0.6667, 0.3333, 0.4714], ["Ga", 0.8333, 0.6667, 0.4714], ["Ga", 0.8333, 0.1667, 0.4714], ["N", 0.1667, 0.6667, 0.4582], ["N", 0.3333, 1.0, 0.4582], ["N", 0.1667, 0.1667, 0.4582], ["N", 0.3333, 0.5, 0.4582], ["N", 0.5, 0.8333, 0.4582], ["N", 0.5, 0.3333, 0.4582], ["N", 0.6667, 0.6667, 0.4582], ["N", 0.8333, 1.0, 0.4582], ["N", 0.6667, 0.1667, 0.4582], ["N", 0.8333, 0.5, 0.4582], ["N", 0.0, 0.8333, 0.4582], ["N", 1.0, 0.3333, 0.4582], ["Ga", 0.1667, 0.6667, 0.4178], ["Ga", 0.3333, 1.0, 0.4178], ["Ga", 0.1667, 0.1667, 0.4178], ["Ga", 0.3333, 0.5, 0.4178], ["Ga", 0.5, 0.8333, 0.4178], ["Ga", 0.5, 0.3333, 0.4178], ["Ga", 0.6667, 0.6667, 0.4178], ["Ga", 0.8333, 1.0, 0.4178], ["Ga", 0.6667, 0.1667, 0.4178], ["Ga", 0.8333, 0.5, 0.4178], ["Ga", 0.0, 0.8333, 0.4178], ["Ga", 1.0, 0.3333, 0.4178], ["N", 0.0, 0.5, 0.4046], ["N", 0.1667, 0.8333, 0.4046], ["N", 0.0, 0.0, 0.4046], ["N", 0.1667, 0.3333, 0.4046], ["N", 0.3333, 0.6667, 0.4046], ["N", 0.3333, 0.1667, 0.4046], ["N", 0.5, 0.5, 0.4046], ["N", 0.6667, 0.8333, 0.4046], ["N", 0.5, 0.0, 0.4046], ["N", 0.6667, 0.3333, 0.4046], ["N", 0.8333, 0.6667, 0.4046], ["N", 0.8333, 0.1667, 0.4046], ["Ga", 0.0, 0.5, 0.3643], ["Ga", 0.1667, 0.8333, 0.3643], ["Ga", 0.0, 0.0, 0.3643], ["Ga", 0.1667, 0.3333, 0.3643], ["Ga", 0.3333, 0.6667, 0.3643], ["Ga", 0.3333, 0.1667, 0.3643], ["Ga", 0.5, 0.5, 0.3643], ["Ga", 0.6667, 0.8333, 0.3643], ["Ga", 0.5, 0.0, 0.3643], ["Ga", 0.6667, 0.3333, 0.3643], ["Ga", 0.8333, 0.6667, 0.3643], ["Ga", 0.8333, 0.1667, 0.3643], ["N", 0.1667, 0.6667, 0.3511], ["N", 0.3333, 1.0, 0.3511], ["N", 0.1667, 0.1667, 0.3511], ["N", 0.3333, 0.5, 0.3511], ["N", 0.5, 0.8333, 0.3511], ["N", 0.5, 0.3333, 0.3511], ["N", 0.6667, 0.6667, 0.3511], ["N", 0.8333, 1.0, 0.3511], ["N", 0.6667, 0.1667, 0.3511], ["N", 0.8333, 0.5, 0.3511], ["N", 0.0, 0.8333, 0.3511], ["N", 1.0, 0.3333, 0.3511], ["H", 0.3333, 1.0, 0.3301], ["H", 0.1667, 0.1667, 0.3301], ["H", 0.3333, 0.5, 0.3301], ["H", 0.5, 0.8333, 0.3301], ["H", 0.6667, 0.6667, 0.3301], ["H", 0.6667, 0.1667, 0.3301], ["H", 0.8333, 0.5, 0.3301], ["H", 0.0, 0.8333, 0.3301], ["H", 1.0, 0.3333, 0.3301], ["Ga", 0.9969, 0.496, 0.9987], ["Ga", 0.1693, 0.8346, 0.9981], ["Ga", 0.0049, 0.9998, 0.0083], ["Ga", 0.1579, 0.3234, 0.9989], ["Ga", 0.3328, 0.6582, 0.997], ["Ga", 0.3389, 0.1645, 0.9978], ["Ga", 0.501, 0.5, 0.9985], ["Ga", 0.6687, 0.8315, 0.9975], ["Ga", 0.4977, 0.9945, 0.9947], ["Ga", 0.6671, 0.3347, 0.0073], ["Ga", 0.8374, 0.6724, 0.9993], ["Ga", 0.8344, 0.1695, 0.998], ["N", 0.1669, 0.6644, 0.0113], ["N", 0.3372, 0.9988, 0.012], ["N", 0.174, 0.1655, 0.014], ["N", 0.3295, 0.4906, 0.0122], ["N", 0.5011, 0.8315, 0.0111], ["N", 0.4992, 0.3331, 0.0135], ["N", 0.6674, 0.6663, 0.0127], ["N", 0.8356, 0.0014, 0.0125], ["N", 0.6638, 0.1633, 0.0118], ["N", 0.834, 0.5038, 0.0137], ["N", 0.004, 0.8323, 0.0145], ["N", 0.9977, 0.3318, 0.0133], ["Ga", 0.1676, 0.6665, 0.0521], ["Ga", 0.3344, 0.9998, 0.0522], ["Ga", 0.1702, 0.1692, 0.0542], ["Ga", 0.3328, 0.4993, 0.0524], ["Ga", 0.4995, 0.833, 0.0517], ["Ga", 0.4978, 0.3337, 0.0539], ["Ga", 0.6664, 0.6667, 0.0528], ["Ga", 0.8311, 0.9997, 0.0536], ["Ga", 0.6653, 0.1632, 0.0532], ["Ga", 0.8355, 0.5024, 0.0541], ["Ga", 0.001, 0.8312, 0.0545], ["Ga", 0.0, 0.3335, 0.0531], ["N", 0.0, 0.5, 0.0667], ["N", 0.1667, 0.8333, 0.0667], ["N", 0.0, 0.0, 0.0667], ["N", 0.1667, 0.3333, 0.0667], ["N", 0.3333, 0.6667, 0.0667], ["N", 0.3333, 0.1667, 0.0667], ["N", 0.5, 0.5, 0.0667], ["N", 0.6667, 0.8333, 0.0667], ["N", 0.5, 0.0, 0.0667], ["N", 0.6667, 0.3333, 0.0667], ["N", 0.8333, 0.6667, 0.0667], ["N", 0.8333, 0.1667, 0.0667], ["Ga", 0.0, 0.5, 0.1071], ["Ga", 0.1667, 0.8333, 0.1071], ["Ga", 0.0, 0.0, 0.1071], ["Ga", 0.1667, 0.3333, 0.1071], ["Ga", 0.3333, 0.6667, 0.1071], ["Ga", 0.3333, 0.1667, 0.1071], ["Ga", 0.5, 0.5, 0.1071], ["Ga", 0.6667, 0.8333, 0.1071], ["Ga", 0.5, 0.0, 0.1071], ["Ga", 0.6667, 0.3333, 0.1071], ["Ga", 0.8333, 0.6667, 0.1071], ["Ga", 0.8333, 0.1667, 0.1071], ["N", 0.1667, 0.6667, 0.1203], ["N", 0.3333, 1.0, 0.1203], ["N", 0.1667, 0.1667, 0.1203], ["N", 0.3333, 0.5, 0.1203], ["N", 0.5, 0.8333, 0.1203], ["N", 0.5, 0.3333, 0.1203], ["N", 0.6667, 0.6667, 0.1203], ["N", 0.8333, 1.0, 0.1203], ["N", 0.6667, 0.1667, 0.1203], ["N", 0.8333, 0.5, 0.1203], ["N", 0.0, 0.8333, 0.1203], ["N", 1.0, 0.3333, 0.1203], ["Ga", 0.1667, 0.6667, 0.1606], ["Ga", 0.3333, 1.0, 0.1606], ["Ga", 0.1667, 0.1667, 0.1606], ["Ga", 0.3333, 0.5, 0.1606], ["Ga", 0.5, 0.8333, 0.1606], ["Ga", 0.5, 0.3333, 0.1606], ["Ga", 0.6667, 0.6667, 0.1606], ["Ga", 0.8333, 1.0, 0.1606], ["Ga", 0.6667, 0.1667, 0.1606], ["Ga", 0.8333, 0.5, 0.1606], ["Ga", 0.0, 0.8333, 0.1606], ["Ga", 1.0, 0.3333, 0.1606], ["N", 0.0, 0.5, 0.1738], ["N", 0.1667, 0.8333, 0.1738], ["N", 0.0, 0.0, 0.1738], ["N", 0.1667, 0.3333, 0.1738], ["N", 0.3333, 0.6667, 0.1738], ["N", 0.3333, 0.1667, 0.1738], ["N", 0.5, 0.5, 0.1738], ["N", 0.6667, 0.8333, 0.1738], ["N", 0.5, 0.0, 0.1738], ["N", 0.6667, 0.3333, 0.1738], ["N", 0.8333, 0.6667, 0.1738], ["N", 0.8333, 0.1667, 0.1738], ["Ga", 0.0, 0.5, 0.2142], ["Ga", 0.1667, 0.8333, 0.2142], ["Ga", 0.0, 0.0, 0.2142], ["Ga", 0.1667, 0.3333, 0.2142], ["Ga", 0.3333, 0.6667, 0.2142], ["Ga", 0.3333, 0.1667, 0.2142], ["Ga", 0.5, 0.5, 0.2142], ["Ga", 0.6667, 0.8333, 0.2142], ["Ga", 0.5, 0.0, 0.2142], ["Ga", 0.6667, 0.3333, 0.2142], ["Ga", 0.8333, 0.6667, 0.2142], ["Ga", 0.8333, 0.1667, 0.2142], ["N", 0.1667, 0.6667, 0.2274], ["N", 0.3333, 1.0, 0.2274], ["N", 0.1667, 0.1667, 0.2274], ["N", 0.3333, 0.5, 0.2274], ["N", 0.5, 0.8333, 0.2274], ["N", 0.5, 0.3333, 0.2274], ["N", 0.6667, 0.6667, 0.2274], ["N", 0.8333, 1.0, 0.2274], ["N", 0.6667, 0.1667, 0.2274], ["N", 0.8333, 0.5, 0.2274], ["N", 0.0, 0.8333, 0.2274], ["N", 1.0, 0.3333, 0.2274], ["H", 0.3333, 1.0, 0.2484], ["H", 0.1667, 0.1667, 0.2484], ["H", 0.3333, 0.5, 0.2484], ["H", 0.5, 0.8333, 0.2484], ["H", 0.6667, 0.6667, 0.2484], ["H", 0.6667, 0.1667, 0.2484], ["H", 0.8333, 0.5, 0.2484], ["H", 0.0, 0.8333, 0.2484], ["H", 1.0, 0.3333, 0.2484], ["O", 0.6928, 0.8342, 0.9601], ["O", 0.7091, 0.97, 0.8376], ["Sc", 0.1916, 0.1438, 0.8769], ["Nd", 0.627, 0.0922, 0.779], ["Nd", 0.8504, 0.8602, 0.6502], ["Nd", 0.4953, 0.1928, 0.6473], ["O", 0.0078, 0.0202, 0.8554], ["O", 0.6802, 0.6291, 0.6693], ["Nd", 0.4862, 0.7939, 0.9319], ["Nd", 0.005, 0.4593, 0.8121], ["Nd", 0.1774, 0.1808, 0.6509], ["O", 0.2683, 0.9989, 0.743], ["O", 0.1573, 0.8484, 0.961], ["O", 0.6567, 0.7252, 0.9083], ["O", 0.8359, 0.1652, 0.6152], ["O", 0.1666, 0.534, 0.775], ["O", 0.5177, 0.4932, 0.9608], ["O", 0.154, 0.3283, 0.6169], ["O", 0.9055, 0.0759, 0.7332], ["Nd", 0.5347, 0.5101, 0.7082], ["Nd", 0.379, 0.4551, 0.8461], ["O", 0.4877, 0.0616, 0.8177], ["O", 0.6665, 0.8468, 0.6176], ["Nd", 0.1661, 0.7642, 0.7696], ["Nd", 0.7163, 0.6179, 0.8046], ["Nd", 0.8218, 0.5259, 0.6493], ["O", 0.3118, 0.1372, 0.6183], ["O", 0.3618, 0.1802, 0.9604], ["O", 0.4101, 0.6714, 0.865], ["O", 0.1878, 0.6971, 0.8341], ["O", 0.3451, 0.6318, 0.9605], ["O", 0.1128, 0.255, 0.9636], ["Nd", 0.4582, 0.8182, 0.8275], ["Nd", 0.0949, 0.8448, 0.8472], ["Nd", 0.0165, 0.6541, 0.9337], ["O", 0.3844, 0.263, 0.6798], ["O", 0.5759, 0.7367, 0.7263], ["O", 0.7018, 0.942, 0.6719], ["Nd", 0.8182, 0.4959, 0.7433], ["Nd", 0.7722, 0.3019, 0.9321], ["O", 0.1394, 0.0913, 0.9183], ["O", 0.866, 0.7097, 0.9625], ["O", 0.5871, 0.45, 0.8436], ["O", 0.3074, 0.2141, 0.8369], ["O", 0.8104, 0.8487, 0.7866], ["Nd", 0.259, 0.777, 0.6437], ["Sc", 0.6893, 0.6341, 0.9403], ["O", 0.2603, 0.7339, 0.7251], ["O", 0.657, 0.2335, 0.8902], ["Nd", 0.3061, 0.9946, 0.9284], ["O", 0.9477, 0.4719, 0.9627], ["O", 0.0484, 0.9717, 0.6763], ["O", 0.9475, 0.3824, 0.7246], ["Sc", 0.6723, 0.0313, 0.6379], ["Nd", 0.31, 0.1258, 0.7898], ["O", 0.1407, 0.1847, 0.7844], ["Nd", 0.4996, 0.6424, 0.6401], ["O", 0.0038, 0.0138, 0.6189], ["O", 0.9674, 0.7342, 0.7346], ["O", 0.0629, 0.6594, 0.6725], ["Nd", 0.4856, 0.8567, 0.7045], ["Nd", 0.3042, 0.3283, 0.9371], ["Sc", 0.9953, 0.3338, 0.6325], ["O", 0.0955, 0.3848, 0.8494], ["Nd", 0.9396, 0.0508, 0.8101], ["O", 0.8302, 0.0568, 0.9014], ["O", 0.6614, 0.5766, 0.7528], ["O", 0.3402, 0.677, 0.6147], ["Nd", 0.4058, 0.6294, 0.7641], ["Nd", 0.0688, 0.29, 0.7546], ["O", 0.3667, 0.9617, 0.6777], ["O", 0.9053, 0.5754, 0.7879], ["O", 0.3538, 0.6751, 0.6714], ["O", 0.8151, 0.1561, 0.9609], ["Nd", 0.4738, 0.1678, 0.7201], ["O", 0.4725, 0.4678, 0.6161], ["O", 0.4878, 0.9827, 0.9566], ["O", 0.3161, 0.3445, 0.8899], ["O", 0.6744, 0.356, 0.6187], ["O", 0.49, 0.9959, 0.6192], ["O", 0.8181, 0.3792, 0.8429], ["O", 0.2901, 0.0308, 0.8778], ["Nd", 0.9182, 0.0422, 0.9409], ["O", 0.9987, 0.5084, 0.6188], ["O", 0.6129, 0.0719, 0.7273], ["O", 0.437, 0.8425, 0.7789], ["O", 0.9575, 0.4121, 0.9026], ["Nd", 0.1777, 0.5982, 0.8776], ["O", 0.8865, 0.2225, 0.7904], ["Nd", 0.1425, 0.8668, 0.7034], ["Nd", 0.7701, 0.8652, 0.8709], ["Nd", 0.7858, 0.5187, 0.8736], ["O", 0.4874, 0.6199, 0.8079], ["O", 0.0381, 0.3032, 0.6706], ["Nd", 0.8138, 0.8343, 0.7413], ["O", 0.854, 0.6907, 0.6189], ["O", 0.8422, 0.725, 0.8451], ["O", 0.2914, 0.4526, 0.7275], ["O", 0.6564, 0.3936, 0.7078], ["O", 0.2751, 0.7708, 0.9142], ["O", 0.5429, 0.2317, 0.7653], ["O", 0.7621, 0.5142, 0.9218], ["Nd", 0.8711, 0.2389, 0.8695], ["Nd", 0.5045, 0.2014, 0.8532], ["O", 0.6983, 0.1907, 0.6626], ["Nd", 0.8251, 0.1705, 0.7001], ["Nd", 0.1567, 0.5258, 0.7005], ["O", 0.018, 0.6859, 0.8841], ["O", 0.1495, 0.9099, 0.8013]]}, "definitions": "The barrier for holes is the channel's valence edge less the insulator's, and that for electrons is the insulator's conduction edge less the channel's. By our own rule, the glass's valence edge passes over one filled level for every 20 anions, which in oxides usually puts it 0.2 to 0.7 eV under the highest, and with nitrogen can put it further. Its conduction edge passes over up to as many empty levels that are spread over fewer than ten atoms.", "run_times": ["r²SCAN and HSE06 on the channel's crystal in our DFT code (4 atoms): 11 s on 16 vCPUs (Intel Xeon).", "melt, quench and vibrations of the glass with PET-MAD, 6 runs (95 atoms): 1,651 to 2,562 s each on 4 vCPUs (AMD EPYC).", "r²SCAN relaxation of the glass in our DFT code, 6 runs (95 atoms): 391 to 532 s each on 16 vCPUs (AMD EPYC, Intel Xeon).", "levels of the glass in our DFT code, once with HSE06 and twice with dielectric-dependent PBE0, 6 runs (95 atoms): 216 to 703 s each on 16 vCPUs (AMD EPYC, Intel Xeon).", "melt and quench of the insulator on the channel with PET-MAD, 10 runs (277 atoms): 896 to 1,455 s each on 16 vCPUs (AMD EPYC, Intel Xeon).", "r²SCAN relaxation of the stack in our DFT code, 10 runs (367 atoms): 586 to 1,243 s each on 16 vCPUs (AMD EPYC, Intel Xeon)."]}